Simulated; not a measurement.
{"formula": "Na2MgZrS4", "space_group": "P2/m", "property": "electric field gradients and quadrupole couplings", "method": {"name": "r²SCAN", "program": "dft", "known_error": "In our tests on 74 crystals, 83 quadrupole couplings of various elements lay typically 10% from the measured ones, and within 25% four times in five, though small ones can be far off."}, "notes": ["The gradients are for atoms at rest. Vzz is the tensor's principal value of largest size. A coupling is the size of eQVzz/h, for the isotope's tabulated quadrupole moment Q (Stone, IAEA, INDC(NDS)-0833, 2021). A site's number counts its element's sites in the structure's order.", "The remaining notes are on the crystal's structure and ground state.", "The gap in r²SCAN is typically 20 to 30% too narrow, by our tests."], "structure": {"cell": {"a": 6.511, "b": 3.772, "c": 6.908, "beta": 108.27}, "sites": [["Na", "1a", 0, 0, 0], ["Na", "1e", 0.5, 0.5, 0], ["Mg", "1f", 0, 0.5, 0.5], ["Zr", "1g", 0.5, 0, 0.5], ["S", "2m", 0.2439, 0, 0.7147], ["S", "2n", 0.2657, 0.5, 0.2794]], "relaxed_in": "r²SCAN", "starting_structure": "a calculated one from the Alexandria database"}, "values": {"sites": {"Na1": {"Vzz_1e21_V_per_m2": -0.32, "asymmetry": 0.41, "Vzz_axis": "along c", "isotope": "23Na", "quadrupole_coupling_size_MHz": 0.802, "highest_NQR_line_MHz": 0.412}, "Na2": {"Vzz_1e21_V_per_m2": -0.35, "asymmetry": 0.19, "Vzz_axis": "at 52° to its shortest bond (to S)", "isotope": "23Na", "quadrupole_coupling_size_MHz": 0.87, "highest_NQR_line_MHz": 0.437}, "Mg": {"Vzz_1e21_V_per_m2": 0.57, "asymmetry": 0.18, "isotope": "25Mg", "quadrupole_coupling_size_MHz": 2.75, "highest_NQR_line_MHz": 0.82}, "Zr": {"Vzz_1e21_V_per_m2": -5.51, "asymmetry": 0.08, "isotope": "91Zr", "quadrupole_coupling_size_MHz": 23.4, "highest_NQR_line_MHz": 7.02}, "S1": {"Vzz_1e21_V_per_m2": -0.21, "asymmetry": 0.59, "isotope": "33S", "quadrupole_coupling_size_MHz": 0.359, "highest_NQR_line_MHz": 0.189}, "S2": {"Vzz_1e21_V_per_m2": -2.41, "asymmetry": 0.28, "isotope": "33S", "quadrupole_coupling_size_MHz": 4.04, "highest_NQR_line_MHz": 2.05}}}, "ground_state": {"method": "r²SCAN", "program": "dft", "energy_above_hull_meV_per_atom": 11, "magnetic_order": "none"}, "run_times": {"this_property": ["r²SCAN single point with electric field gradients (8 atoms, 240 k-points): 21 s on 4 vCPUs (Intel Xeon)."]}}